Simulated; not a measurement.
{"formula": "BaPd6Au6", "space_group": "Immm", "property": "Mössbauer parameters", "of": {"nucleus": "197Au"}, "method": {"name": "r²SCAN", "program": "dft", "known_error": "Those of linear gold(I) were 11 to 38% too small, and those of square-planar gold(III) up to 1.9 mm/s off, most of all where the measured one is near zero."}, "notes": ["Spin–orbit coupling is left out, which can move the gradients at and beside Au. In our tests it moved some heavy elements' by next to nothing, and Bi's in Bi₂Se₃ by over half."], "values": {"sites": {"Au1": {"isomer_shift_mm_per_s": null, "quadrupole_splitting_mm_per_s": 1.47, "Vzz_1e21_V_per_m2": 13.4, "asymmetry": 0.45, "Vzz_axis": "along b (towards a neighbouring Au)"}, "Au2": {"isomer_shift_mm_per_s": null, "quadrupole_splitting_mm_per_s": -1.34, "Vzz_1e21_V_per_m2": -12.4, "asymmetry": 0.37, "Vzz_axis": "along b"}, "Au3": {"isomer_shift_mm_per_s": null, "quadrupole_splitting_mm_per_s": -1.88, "Vzz_1e21_V_per_m2": -17.6, "asymmetry": 0.18, "Vzz_axis": "along b"}}}, "structure": {"cell": {"a": 5.432, "b": 9.336, "c": 9.346}, "sites": [["Ba", "2a", 0, 0, 0], ["Pd", "4h", 0, 0.2674, 0.5], ["Pd", "8k", 0.25, 0.25, 0.25], ["Au", "4g", 0, 0.3439, 0], ["Au", "4i", 0, 0, 0.3511], ["Au", "4j", 0.5, 0, 0.2196]], "relaxed_in": "r²SCAN", "starting_structure": "a calculated one from the Alexandria database"}, "ground_state": {"method": "r²SCAN", "program": "dft", "energy_above_hull_meV_per_atom": 69, "magnetic_order": "none"}, "notes_on_the_results": {"notes": ["The parameters are for atoms at rest. Velocities are for the γ ray of 77.3 keV. The splitting has the sign of eQVzz, for the ground level's tabulated quadrupole moment Q of +547 mb (Stone, IAEA, INDC(NDS)-0833, 2021). A site's number counts its element's sites in the structure's order.", "At Au1 the isomer shift comes out as +0.39 mm/s.", "At Au2 the isomer shift comes out as +0.21 mm/s.", "At Au3 the isomer shift comes out as +1.77 mm/s.", "By Löwdin's projections in the DFT code, Au1's d orbitals hold 9.75 electrons, and dxy + dx²−y² − (dxz + dyz)/2 − dz² is −0.02, with z along the axis of Vzz; Au2's d orbitals hold 9.76 electrons, and dxy + dx²−y² − (dxz + dyz)/2 − dz² is +0.04, with z along the axis of Vzz; Au3's d orbitals hold 9.73 electrons, and dxy + dx²−y² − (dxz + dyz)/2 − dz² is +0.04, with z along the axis of Vzz. These counts move charge from anions to cations, so they compare only between sites with like neighbours, and to about 0.03 electron. A positive imbalance makes Vzz more positive, but uneven p orbitals, which aren't counted, often outweigh it.", "The isomer shift is against a source in Pt, from the density at the nucleus by a straight line that is fitted to the measured shifts of 12 sites. It misses those by nearly a fifth of their range, so the shift isn't given as a value."]}, "run_times": {"this_property": ["r²SCAN single point with electric field gradients (13 atoms, 768 k-points): 71 s on 4 vCPUs (Intel Xeon).", "r²SCAN single point with electric field gradients on a coarser k-mesh as a check (13 atoms, 360 k-points): 25 s on 4 vCPUs (Intel Xeon).", "r²SCAN single point (13 atoms, 360 k-points): 31 s on 16 vCPUs (Intel Xeon).", "Together these used 15 vCPU-minutes."]}}